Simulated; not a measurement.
{"formula": "BaSe", "space_group": "Fm-3m", "property": "Seebeck coefficient against doping and temperature", "of": {"carriers": "electrons"}, "method": {"name": "Boltzmann equation at a constant relaxation time, on HSE06's bands with spin–orbit coupling, as our own script fitted them to its levels and r²SCAN's", "program": "The DFT code and BoltzTraP2 26.3.1"}, "notes": ["BoltzTraP2 interpolated the bands from 107 k-points that symmetry leaves distinct, and misses further points near the edges by about 1 meV.", "Each mass is that of one parabolic band with as many electrons and the same conductivity or Seebeck coefficient.", "While one sign of carrier conducts, the coefficient depends on how the relaxation time changes with energy, and not on its length. The second set of values has scattering in proportion to the density of states, which in doped crystals missed measurements by more, nearly always falling short, and sometimes had the wrong sign.", "The highest power factor is sought among the dopings of 10¹⁷ to 10²¹ per cm³ that give the coefficient the carriers' own sign, and leave the Fermi level within 0.5 eV of the gap.", "Doping only moves the Fermi level in the static crystal's bands, which is crude at 10²¹ per cm³. Phonon drag and polarons are left out, and whether the crystal can be so doped or so heated isn't calculated.", "The remaining notes are on the crystal's structure and ground state.", "The gap in r²SCAN+rVV10 is typically 20 to 30% too narrow, by our tests."], "caution": "Some of these results are doubtful; see the notes after them.", "values": {"net_doping_per_cm3": [1e+18, 1e+19, 1e+20, 1e+21], "seebeck_coefficient_microvolt_per_K": {"300 K": [-493, -298, -123, -31], "600 K": [-584, -386, -197, -60], "900 K": [-637, -439, -246, -87]}, "seebeck_coefficient_with_scattering_by_density_of_states_microvolt_per_K": {"300 K": [-443, -250, -91, -19], "600 K": [-536, -339, -156, -37], "900 K": [-589, -391, -201, -56]}, "conductivity_over_relaxation_time_1e18_per_ohm_m_s": {"300 K": [0.069, 0.68, 6.8, 63], "600 K": [0.067, 0.67, 6.7, 62], "900 K": [0.066, 0.66, 6.5, 62]}, "fermi_level_above_the_conduction_band_bottom_eV": {"300 K": [-0.08, -0.02, 0.07, 0.35], "600 K": [-0.22, -0.1, 0.04, 0.34], "900 K": [-0.38, -0.2, 0.0, 0.33]}, "conductivity_mass_in_electron_masses": {"300 K": [0.41, 0.41, 0.42, 0.45], "600 K": [0.42, 0.42, 0.42, 0.45], "900 K": [0.43, 0.43, 0.43, 0.46]}, "seebeck_mass_in_electron_masses": {"300 K": [1.0, 1.0, 1.0, 1.0], "600 K": [1.0, 1.0, 1.0, 1.0], "900 K": [1.0, 1.0, 1.0, 1.0]}, "highest_power_factor_over_relaxation_time_1e10_W_per_m_K2_s": {"300 K": 10, "600 K": 29, "900 K": 52}, "doping_at_that_power_factor_per_cm3": {"300 K": 9e+19, "600 K": 2e+20, "900 K": 4e+20}, "seebeck_coefficient_at_that_power_factor_microvolt_per_K": {"300 K": -133, "600 K": -134, "900 K": -134}, "gap_of_these_bands_eV": 2.66}, "structure": {"cell": {"a": 6.609}, "sites": [["Ba", "4a", 0, 0, 0], ["Se", "4b", 0.5, 0.5, 0.5]], "relaxed_in": "r²SCAN+rVV10", "starting_structure": "a measured one from the Crystallography Open Database"}, "ground_state": {"method": "r²SCAN+rVV10", "program": "dft", "energy_above_hull_meV_per_atom": 0, "magnetic_order": "none"}, "notes_on_the_results": {"notes": ["The bands are r²SCAN's, corrected by a fit to HSE06's own levels at 56 k-points. Near the edges the fit misses a point that is left out of it by about 1 meV, on average.", "The bands have a gap of 2.66 eV, against a gap of 2.23 eV in r²SCAN with spin–orbit coupling.", "Within 0.3 eV of their bottom, the conduction bands have minima at X (3 valleys). Valleys with a barrier of under 15 meV between them count as one."], "on_the_method": {"known_error": "In our only tests with gaps over 1 eV in r²SCAN, on three oxides and TiCoSb, whose gaps reach 2.2 eV, it fell short of all 14 measured coefficients, typically by a third."}}, "run_times": {"this_property": ["r²SCAN single point, 2 runs (2 atoms): 5 s (5×5×5 k-mesh) and 5 s (8×8×8 k-mesh) on 4 vCPUs (AMD EPYC).", "r²SCAN single point with band energies, 3 runs (2 atoms, 5×5×5 k-mesh): from 4 s (bands at 11 k-points) to 6 s (bands at 47 k-points) on 4 vCPUs (AMD EPYC), summing to 15 s.", "r²SCAN+SOC single point with band energies, 4 runs (2 atoms, 5×5×5 k-mesh): from 6 s (bands at 8 k-points) to 12 s (bands at 49 k-points) on 4 vCPUs (AMD EPYC), summing to 37 s.", "Gaussian-process model of a hybrid's correction to the bands, 3 runs: 1 s each on 4 vCPUs (AMD EPYC), summing to 3 s.", "HSE06+SOC single point with band energies, 2 runs (2 atoms, 4×4×4 k-mesh, light settings): 22 s (bands at 28 k-points) and 22 s (bands at 20 k-points) on 16 vCPUs (AMD EPYC).", "BoltzTraP2, band interpolation and Boltzmann transport (2 atoms, 4 bands, 107 irreducible k-points): 7 s on 4 vCPUs (AMD EPYC).", "BoltzTraP2, band interpolation and search for valleys (2 atoms, 4 bands, 107 irreducible k-points): 4 s on 4 vCPUs (AMD EPYC).", "Together these used 17 vCPU-minutes."]}}